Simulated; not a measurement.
{"formula": "HfNiRu2B", "space_group": "P4/mmm", "property": "Bader charges", "method": {"name": "r²SCAN, with Bader's analysis of the density", "program": "our DFT code", "known_error": "In our tests on over 100 crystals, our DFT code's and VASP's mean charges of an element differed by 0.01 e in the median, and by about 0.3 e at most, in perchlorates, where our DFT code's match a calculation with all the electrons."}, "notes": ["A Bader charge is not an oxidation state: in a salt it's usually smaller, and in an alloy it also counts how the atoms share the space.", "Our own script averages the atoms' charges, and gives any maximum of the density on a bond between two like atoms of a non-metal or metalloid to those atoms.", "Electrons between the atoms, as in an electride, count as an atom's unless the density has a maximum there.", "The values leave out spin–orbit coupling."], "caution": "The crystal's structure or ground state is in some doubt; see the notes after the results.", "values": {"mean_charges_e": {"Hf": 1.77, "Ni": -0.23, "Ru": -0.62, "B": -0.3}, "mean_basin_volumes_Å3": {"Hf": 12.7, "Ni": 12.1, "Ru": 16.8, "B": 6.7}}, "structure": {"cell": {"a": 4.124, "c": 3.826}, "sites": [["Hf", "1a", 0, 0, 0], ["Ni", "1c", 0.5, 0.5, 0], ["Ru", "2e", 0, 0.5, 0.5], ["B", "1d", 0.5, 0.5, 0.5]], "relaxed_in": "r²SCAN", "starting_structure": "a calculated one from the Alexandria database"}, "ground_state": {"method": "r²SCAN", "program": "our DFT code", "energy_above_hull_meV_per_atom": 35, "magnetic_order": "ferromagnetic"}, "notes_on_the_results": {"notes": ["The remaining notes are on the crystal's structure and ground state.", "DFT often gives a metal weak moments that the real one lacks, so this one's may not be real."]}, "run_times": {"this_property": ["Our DFT code, r²SCAN single point with Bader charges (5 atoms, 1,458 k-points, spin-polarised): 78 s on 4 vCPUs (Intel Xeon)."]}}